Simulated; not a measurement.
{"material": "Mg(0001) on WB(112) (α-MoB structure)", "family": "metal films on borides", "design": {"metal": "Mg(0001)", "substrate": "WB(112)"}, "interface": "Mg(0001) on WB(112) (α-MoB structure)", "metal_structure": "hcp", "model": "A clean film on a clean face, at 0 K. It is strained to a common cell with at least six of its atoms to a layer, and never to a smaller one or a multiple of that, even where the two lattices match, so it usually meets the face at many different sites. The work of adhesion is the work to part them, or twice the metal's surface energy if that is less. The contact angle follows from it by the Young–Dupré equation.", "method": "r²SCAN+rVV10 with PAW at 450 eV, in the DFT code. The learned potential PET-MAD searched for the face's reconstruction and the film's placing, and DFT relaxed the lowest that it found, with the ceramic's lower half held and the film's outer layers rigid. There is no dipole correction. Each material's crystal and surface energy, and an insulator's band edges, were calculated once beforehand, and aren't among this design's timed runs.", "check_against_measurements": {"summary": "The work of adhesion was compared with published wetting, mostly read at second hand (Samsonov 1973, Passerone 2006 and 2007, and others). Nearly all is of liquid drops, whose works were divided by 0.78, the median ratio of the liquids' measured tensions to the calculated surface energies. On 18 pairs, changes were 1.21 J/m² off, against 1.36 for predicting none. All 18 were calculated to wet fully, though 13 were measured at over 90°, perhaps on oxidised faces. Each value is then twice the metal's surface energy, whatever the substrate. With one disputed pair, Cu on TiB₂, the method is no better than predicting no change. The height is unchecked. Those pairs are all on TiB₂, ZrB₂ and HfB₂, so the other borides are unchecked, as are films of Sb, Bi and compounds.", "properties": {"work of adhesion": {"bar": "missed, with an error in a change of 1.21 J/m² where at most 0.45 was allowed, and 55% of signs right where 80% were needed", "least_change_taken_as_resolved": "1.3 J/m²"}}}, "warnings": ["To fit the cell, the film is strained by over 7% in one direction, far more than a thick film would hold. The work to part is that strained film's, while the metal's surface energy, which sets the contact angle and caps the work of adhesion, is the unstrained one."], "work_of_adhesion_J_per_m2": 1.33, "work_to_part_J_per_m2": 2.32, "work_to_part_before_sides_relax_J_per_m2": 2.68, "work_to_part_by_PET_MAD_J_per_m2": 2.13, "given_back_as_sides_relax_J_per_m2": {"film": 0.16, "ceramic": 0.19}, "contact_angle_degrees": 0, "metal_surface_energy_J_per_m2": 0.66, "ceramic_surface_energy_mean_of_both_faces_J_per_m2": 2.81, "first_layer_above_highest_ceramic_atom_angstrom": 2.07, "first_layer_to_nearest_ceramic_atom": {"Mg–B": {"least_angstrom": 2.36, "mean_angstrom": 2.62, "film_atoms": 9, "film_atoms_near_the_least": 6, "near_means_within_angstrom": 0.35}, "Mg–W": {"least_angstrom": 2.79, "mean_angstrom": 2.89, "film_atoms": 9, "film_atoms_near_the_least": 9, "near_means_within_angstrom": 0.35}}, "in_the_top_angstrom_of_a_cell_of_the_bare_face": "4 B and 4 W", "area_angstrom2": 77.0, "film_principal_strains": [0.054, -0.075], "angle_as_laid_between_film_shortest_in_plane_bond_and_face_shortest_repeat_degrees": 0.0, "k_mesh": [3, 3, 1], "crystals": ["WB is indexed in I41/amd, with a = 3.124 Å, c = 16.869 Å, as DFT relaxed it. It started from the Crystallography Open Database's entry 9008954, which PET-MAD relaxed first."], "structure_relaxed_by_PET_MAD": {"cell_angstrom": [[-8.835, 0.0, 0.0], [-4.417, -8.719, 0.0], [0.0, 0.0, 28.042]], "elements": ["B", "B", "B", "B", "W", "W", "W", "W", "W", "W", "W", "W", "B", "B", "B", "B", "B", "B", "B", "B", "W", "W", "W", "W", "W", "W", "W", "W", "B", "B", "B", "B", "B", "B", "B", "B", "W", "W", "W", "W", "W", "W", "W", "W", "B", "B", "B", "B", "B", "B", "B", "B", "W", "W", "W", "W", "W", "W", "W", "W", "B", "B", "B", "B", "Mg", "Mg", "Mg", "Mg", "Mg", "Mg", "Mg", "Mg", "Mg", "Mg", "Mg", "Mg", "Mg", "Mg", "Mg", "Mg", "Mg", "Mg", "Mg", "Mg", "Mg", "Mg", "Mg", "Mg", "Mg", "Mg", "Mg", "Mg", "Mg", "Mg", "Mg", "Mg", "Mg", "Mg", "Mg", "Mg"], "positions_angstrom": [[-5.533, -2.306, 5.5], [-9.951, -2.306, 5.5], [-8.822, -6.665, 5.5], [-4.404, -6.665, 5.5], [-6.631, -6.085, 5.838], [-11.049, -6.085, 5.838], [-7.725, -1.725, 5.838], [-3.307, -1.725, 5.838], [-5.537, -8.699, 6.148], [-9.954, -8.699, 6.148], [-8.819, -4.339, 6.148], [-4.402, -4.339, 6.148], [-6.582, -3.716, 5.744], [-2.165, -3.716, 5.744], [-7.773, -8.076, 5.743], [-12.191, -8.076, 5.743], [-7.744, -2.923, 7.663], [-3.326, -2.923, 7.663], [-6.613, -7.282, 7.663], [-11.03, -7.282, 7.663], [-8.81, -6.622, 7.854], [-4.392, -6.622, 7.854], [-5.547, -2.263, 7.854], [-9.964, -2.263, 7.854], [-7.73, -0.533, 8.246], [-3.313, -0.533, 8.246], [-6.626, -4.893, 8.246], [-11.044, -4.893, 8.246], [-8.835, -4.228, 8.42], [-4.417, -4.228, 8.42], [-5.522, -8.587, 8.42], [-9.939, -8.587, 8.42], [-5.53, -3.473, 9.84], [-9.959, -3.475, 9.822], [-8.831, -7.847, 9.797], [-4.407, -7.837, 9.803], [-6.614, -7.158, 9.95], [-11.032, -7.159, 9.951], [-7.745, -2.802, 9.959], [-3.327, -2.799, 9.97], [-5.543, -1.088, 10.378], [-1.117, -1.081, 10.369], [-8.827, -5.434, 10.375], [-4.402, -5.428, 10.381], [-6.627, -4.754, 10.592], [-11.044, -4.748, 10.584], [-7.729, -0.397, 10.563], [-3.306, -0.412, 10.574], [-7.76, -4.019, 12.03], [-3.334, -3.979, 12.346], [-6.611, -8.367, 12.045], [-11.016, -8.339, 12.28], [-8.819, -7.699, 12.025], [-4.41, -7.68, 12.047], [-5.527, -3.319, 12.13], [-9.951, -3.318, 12.098], [-7.746, -1.594, 12.449], [-3.318, -1.618, 12.473], [-6.624, -5.967, 12.45], [-11.029, -5.998, 12.433], [-8.825, -5.371, 12.684], [-4.38, -5.359, 12.664], [-5.532, -0.96, 12.68], [-1.138, -0.96, 12.66], [-7.803, -4.083, 14.414], [-6.233, -1.691, 14.85], [-9.189, -6.891, 14.697], [-5.102, -4.915, 14.865], [-3.461, -1.895, 15.269], [-6.509, -8.006, 14.438], [-10.902, -4.454, 14.757], [-9.375, -1.739, 14.83], [-12.129, -7.656, 14.698], [-7.671, -6.32, 17.241], [-6.271, -3.46, 17.349], [-4.836, -0.44, 17.386], [-4.768, -6.525, 17.397], [-3.356, -3.684, 17.496], [-1.869, -0.57, 17.413], [-10.666, -6.41, 17.344], [-9.244, -3.53, 17.304], [-7.763, -0.624, 17.372], [-7.763, -4.637, 19.979], [-6.29, -1.73, 19.979], [-9.235, -7.543, 19.979], [-4.818, -4.637, 19.979], [-3.346, -1.73, 19.979], [-6.29, -7.543, 19.979], [-10.708, -4.637, 19.979], [-9.235, -1.73, 19.979], [-12.18, -7.543, 19.979], [-7.763, -6.574, 22.542], [-6.29, -3.668, 22.542], [-4.818, -0.762, 22.542], [-4.818, -6.574, 22.542], [-3.346, -3.668, 22.542], [-1.873, -0.762, 22.542], [-10.708, -6.574, 22.542], [-9.236, -3.668, 22.542], [-7.763, -0.762, 22.542]]}, "structure_relaxed_by_DFT": {"cell_angstrom": [[-8.835, 0.0, 0.0], [-4.417, -8.719, 0.0], [0.0, 0.0, 28.042]], "elements": ["B", "B", "B", "B", "W", "W", "W", "W", "W", "W", "W", "W", "B", "B", "B", "B", "B", "B", "B", "B", "W", "W", "W", "W", "W", "W", "W", "W", "B", "B", "B", "B", "B", "B", "B", "B", "W", "W", "W", "W", "W", "W", "W", "W", "B", "B", "B", "B", "B", "B", "B", "B", "W", "W", "W", "W", "W", "W", "W", "W", "B", "B", "B", "B", "Mg", "Mg", "Mg", "Mg", "Mg", "Mg", "Mg", "Mg", "Mg", "Mg", "Mg", "Mg", "Mg", "Mg", "Mg", "Mg", "Mg", "Mg", "Mg", "Mg", "Mg", "Mg", "Mg", "Mg", "Mg", "Mg", "Mg", "Mg", "Mg", "Mg", "Mg", "Mg", "Mg", "Mg", "Mg", "Mg"], "positions_angstrom": [[-5.533, -2.306, 5.5], [-9.951, -2.306, 5.5], [-8.822, -6.665, 5.5], [-4.404, -6.665, 5.5], [-6.631, -6.085, 5.838], [-11.049, -6.085, 5.838], [-7.725, -1.725, 5.838], [-3.307, -1.725, 5.838], [-5.537, -8.699, 6.148], [-9.954, -8.699, 6.148], [-8.819, -4.339, 6.148], [-4.402, -4.339, 6.148], [-6.582, -3.716, 5.744], [-2.165, -3.716, 5.744], [-7.773, -8.076, 5.743], [-12.191, -8.076, 5.743], [-7.744, -2.923, 7.663], [-3.326, -2.923, 7.663], [-6.613, -7.282, 7.663], [-11.03, -7.282, 7.663], [-8.81, -6.622, 7.854], [-4.392, -6.622, 7.854], [-5.547, -2.263, 7.854], [-9.964, -2.263, 7.854], [-7.73, -0.533, 8.246], [-3.313, -0.533, 8.246], [-6.626, -4.893, 8.246], [-11.044, -4.893, 8.246], [-8.835, -4.228, 8.42], [-4.417, -4.228, 8.42], [-5.522, -8.587, 8.42], [-9.939, -8.587, 8.42], [-5.528, -3.475, 9.831], [-9.956, -3.474, 9.824], [-8.835, -7.839, 9.803], [-4.406, -7.833, 9.816], [-6.617, -7.154, 9.945], [-11.036, -7.159, 9.946], [-7.742, -2.798, 9.942], [-3.324, -2.801, 9.953], [-5.548, -1.094, 10.368], [-1.115, -1.089, 10.369], [-8.83, -5.442, 10.384], [-4.399, -5.436, 10.377], [-6.636, -4.767, 10.571], [-11.045, -4.771, 10.557], [-7.726, -0.417, 10.54], [-3.299, -0.421, 10.544], [-7.752, -4.041, 12.038], [-3.326, -4.008, 12.369], [-6.621, -8.391, 12.056], [-11.025, -8.369, 12.298], [-8.83, -7.735, 12.023], [-4.418, -7.712, 12.055], [-5.52, -3.346, 12.106], [-9.952, -3.343, 12.091], [-7.745, -1.631, 12.422], [-3.328, -1.643, 12.438], [-6.62, -5.995, 12.447], [-11.035, -6.024, 12.431], [-8.828, -5.408, 12.697], [-4.391, -5.406, 12.655], [-5.534, -1.019, 12.661], [-1.142, -1.007, 12.657], [-7.783, -4.147, 14.464], [-6.232, -1.677, 14.847], [-9.202, -6.982, 14.699], [-5.022, -4.841, 14.862], [-3.425, -1.906, 15.216], [-6.452, -7.98, 14.486], [-10.821, -4.473, 14.772], [-9.324, -1.732, 14.836], [-12.165, -7.573, 14.732], [-7.7, -6.319, 17.266], [-6.285, -3.464, 17.364], [-4.828, -0.455, 17.377], [-4.797, -6.5, 17.401], [-3.365, -3.663, 17.487], [-1.868, -0.561, 17.405], [-10.685, -6.409, 17.384], [-9.251, -3.524, 17.332], [-7.759, -0.598, 17.392], [-7.76, -4.636, 19.949], [-6.288, -1.73, 19.949], [-9.232, -7.542, 19.949], [-4.815, -4.636, 19.949], [-3.343, -1.73, 19.949], [-6.288, -7.542, 19.949], [-10.705, -4.636, 19.949], [-9.232, -1.73, 19.949], [-12.178, -7.542, 19.949], [-7.76, -6.574, 22.512], [-6.288, -3.667, 22.512], [-4.815, -0.761, 22.512], [-4.815, -6.574, 22.512], [-3.343, -3.667, 22.512], [-1.87, -0.761, 22.512], [-10.705, -6.574, 22.512], [-9.233, -3.667, 22.512], [-7.76, -0.761, 22.512]]}, "work_of_adhesion_is_capped": "The calculated work to part is larger than the metal's own work of cohesion, so the work of adhesion is the latter. The work to part is the interface's, and a margin of under about 0.1 J/m² doesn't settle which would break first.", "run_times": ["search of a film's placings with PET-MAD (100 atoms): 70 s on 16 vCPUs (AMD EPYC).", "r²SCAN+rVV10 relaxation of a slab, 5 runs (36 to 100 atoms): 58 to 257 s each on 16 vCPUs (Intel Xeon)."]}